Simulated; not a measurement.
{"formula": "Ca2GeO4", "space_group": "Pnma", "property": "point defect", "of": {"defect": "Sb on Ge's site"}, "method": {"name": "HSE06 supercell at one k-point, with the atoms relaxed from where r²SCAN left them after a search in PBEsol, and corrected for its size, with r²SCAN's changes of energy in a larger supercell of 280 atoms", "program": "VASP 6.6.1, with our DFT code for the band gap and the permittivities, and pydefect 0.10.1 for the correction", "known_error": "Twenty donors' levels were 0.13 eV from measured ones on average, but the eight deeper than 0.1 eV were 0.3 off and the worst 1.2; those tests had no larger supercell and no relaxation in the hybrid."}, "notes": ["Charges from +1 to −1 were calculated, in a supercell of 112 atoms whose images lie 12.5 Å apart. There, at one mean-value k-point, away from Γ, VASP relaxed 13 defect structures with PBEsol, and then, with r²SCAN, the best at each charge that the defect held. A relaxation stops, often at its first step in the second functional, once it is predicted to gain under 4 meV more in the first or 8 meV in the second, and that gain is counted. One that runs out of steps may have up to 50 meV left. The size correction (after Kumagai and Oba) uses a static permittivity of 7.6 to 8.1 by axis.", "Only the nearest neighbours are listed, so longer bonds may be left out.", "The remaining notes are on the crystal's structure and ground state.", "The gap in r²SCAN is typically 20 to 30% too narrow, by our tests."], "caution": "Some of these results are doubtful; see the notes after them.", "structure": {"cell": {"a": 11.388, "b": 6.778, "c": 5.238}, "sites": [["Ca", "4a", 0, 0, 0], ["Ca", "4c", 0.2204, 0.25, 0.4922], ["Ge", "4c", 0.4039, 0.25, 0.9303], ["O", "4c", 0.0461, 0.25, 0.7124], ["O", "4c", 0.4072, 0.25, 0.2634], ["O", "8d", 0.1637, 0.5438, 0.2837]], "relaxed_in": "r²SCAN", "starting_structure": "a measured one from the Crystallography Open Database"}, "values": {"host_band_gap_eV": 5.49, "stable_charges": [1, 0, -1], "transition_levels": [{"charges": "+1/0", "above_valence_band_eV": 3.59, "below_conduction_band_eV": 1.9}, {"charges": "0/-1", "above_valence_band_eV": 4.02, "below_conduction_band_eV": 1.48}], "capture_of_a_carrier": {"charge_before": 0, "captures": "hole", "zero_phonon_line_eV": 3.59, "relaxation_energy_eV": 1.67, "mean_phonon_energy_meV": 58, "huang_rhys_factor": 28.7, "classical_barrier_to_nonradiative_capture_eV": 0.55, "emission_peak_if_radiative_eV": 1.92, "emission_width_at_300_K_eV": 0.82}}, "ground_state": {"method": "r²SCAN", "program": "our DFT code", "energy_above_hull_meV_per_atom": 0, "magnetic_order": "none"}, "notes_on_the_results": {"notes": ["VASP then relaxed the perfect cell and three of the defect's structures in HSE06, on the same lattice. The perfect cell's atoms moved by up to 0.01 Å, which gained 0.04 eV, and the defect's structures were given the same moves beforehand. The valence-band top is the perfect cell's highest level, moved by r²SCAN's step from its k-point to the true top. The gap of 5.49 eV is HSE06's by our DFT code on r²SCAN's structure, plus the 0.03 eV by which relaxing widened it at the cell's k-point.", "With r²SCAN, VASP also relaxed the states that are stable or nearly so in a larger supercell, of 280 atoms whose images lie 16.9 Å apart, and corrected them likewise. That changed their energies by −0.01 eV at +1, 0.00 eV at 0 and +0.03 eV at −1. HSE06 wasn't run in that cell, and its energies at those charges are given the same changes.", "As the Fermi level rises through the gap, the defect's charge goes from +1 to 0, then −1. (+1/0) lies 3.59 eV above the valence-band top and 1.90 eV below the conduction-band bottom. (0/−1) lies 4.02 eV above the valence-band top and 1.48 eV below the conduction-band bottom.", "Counting from the valence-band top, the study from r²SCAN's energies, in HSE06's gap of 5.46 eV on r²SCAN's structure, has (+1/0) at 3.41 eV; (0/−1) at 3.91 eV.", "At a charge of +1, it has 4 O at 1.85 to 1.88 Å, where Ge had 4 O at 1.74 to 1.78 Å. At a charge of 0, with one unpaired electron and 93% of the atoms' spin on three O and one Sb, it has 4 O at 1.96 Å, where Ge had 4 O at 1.74 to 1.78 Å, and lies 0.3 Å off the site. At a charge of −1, it has 4 O at 2.03 to 2.05 Å, where Ge had 4 O at 1.74 to 1.78 Å, and lies 0.5 Å off the site.", "The defect's own relaxation in HSE06 gained 0.01 eV at +1, 0.02 eV at 0 and 0.02 eV at −1.", "At a charge of 0 the defect can capture a hole from the valence-band top, which frees 3.59 eV. The atoms then move, by 4.1 amu^½ Å in mass-weighted distance, and give 1.67 eV to phonons, so the emission peaks at 1.92 eV. Of that relaxation, 0.33 eV is the correction for the cell's size, mostly for the ions' polarisation beyond it. The motion and its forces are only those within the cell. By the forces that set off that motion, the phonons' mean energy is 58 meV, and so the Huang–Rhys factor is 29. That makes the band 0.73 eV wide at half its height in the cold, and 0.82 eV at 300 K. The two states' parabolas cross 0.55 eV up, which is the classical barrier to capture without light. Any error in HSE06's gap passes into these energies. Stiff modes rule the phonons' mean energy, so the Huang–Rhys factor is a lower bound. In our one test, HSE06 put the emission of C in GaN 0.6 eV too low.", "HSE06 often makes so wide a gap too narrow, by a few tenths of an eV or, in the widest, by over 2 eV, so levels may lie further from one edge or both than is given, and one just inside the true gap may be missed.", "The remaining notes are on the crystal's structure and ground state.", "Learned potentials relaxed some other structures of this formula and put them higher, and DFT didn't calculate them, so one may still be lower."]}, "run_times": {"this_property": ["Our DFT code, r²SCAN single point (28 atoms, 24 k-points): 15 s on 4 vCPUs (AMD EPYC).", "Our DFT code, HSE06 single point with band energies (28 atoms, 18 k-points, bands at 6 k-points): 3.6 min on 16 vCPUs (AMD EPYC).", "Our DFT code, r²SCAN single point with band energies (28 atoms, 64 k-points, bands at 4 k-points): 23 s on 16 vCPUs (AMD EPYC).", "Our DFT code, r²SCAN DFPT Γ-point phonons, permittivity and Born charges with their ground state (28 atoms, 24 k-points, further k-points of its own for the field's response): 71 s on 16 vCPUs (AMD EPYC).", "pydefect, finite-size charge corrections, 18 runs: 2 to 4 s each on 4 vCPUs, summing to 50 s.", "Its runs, timed or not, include those on the perfect crystal, and the semilocal search for the defect's structures."]}}